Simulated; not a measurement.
{"formula": "NbCoSn", "space_group": "F-43m", "property": "Seebeck coefficient against doping and temperature", "of": {"carriers": "electrons"}, "method": {"name": "Boltzmann equation at a constant relaxation time, on HSE06's bands with spin–orbit coupling, as our own script fitted them to its levels and r²SCAN's", "program": "The DFT code and BoltzTraP2 26.3.1", "known_error": "In our only tests with gaps over 1 eV in r²SCAN, on three oxides and TiCoSb, whose gaps reach 2.2 eV, it fell short of all 14 measured coefficients, typically by a third."}, "notes": ["BoltzTraP2 interpolated the bands from 217 k-points that symmetry leaves distinct, and misses further points near the edges by about 2 meV.", "In an intermetallic compound of a transition metal, HSE06 can make the gap far too wide.", "Each mass is that of one parabolic band with as many electrons and the same conductivity or Seebeck coefficient.", "While one sign of carrier conducts, the coefficient depends on how the relaxation time changes with energy, and not on its length. The second set of values has scattering in proportion to the density of states, which in doped crystals missed measurements by more, nearly always falling short, and sometimes had the wrong sign.", "Doping only moves the Fermi level in the static crystal's bands, which is crude at 10²¹ per cm³. Phonon drag and polarons are left out, and whether the crystal can be so doped or so heated isn't calculated.", "The remaining notes are on the crystal's structure and ground state.", "In an intermetallic compound, boride, carbide or silicide of a transition metal, the gap in r²SCAN can be too wide as well as too narrow."], "caution": "Some of these results are doubtful; see the notes after them.", "structure": {"cell": {"a": 5.93}, "sites": [["Nb", "4a", 0, 0, 0], ["Co", "4c", 0.25, 0.25, 0.25], ["Sn", "4b", 0.5, 0.5, 0.5]], "relaxed_in": "r²SCAN", "starting_structure": "a calculated one from the Materials Project"}, "values": {"net_doping_per_cm3": [1e+18, 1e+19, 1e+20, 1e+21], "seebeck_coefficient_microvolt_per_K": {"300 K": [-586, -389, -199, -64], "600 K": [-679, -481, -287, -120], "900 K": [-724, -540, -344, -166]}, "seebeck_coefficient_with_scattering_by_density_of_states_microvolt_per_K": {"300 K": [-538, -341, -155, -38], "600 K": [-626, -428, -235, -76], "900 K": [-675, -480, -285, -110]}, "conductivity_over_relaxation_time_1e18_per_ohm_m_s": {"300 K": [0.028, 0.28, 2.8, 26], "600 K": [0.027, 0.27, 2.7, 26], "900 K": [0.027, 0.26, 2.6, 25]}, "undoped_seebeck_coefficient_microvolt_per_K": {"900 K": -12}, "undoped_seebeck_coefficient_with_scattering_by_density_of_states_microvolt_per_K": {"900 K": -584}, "undoped_conductivity_over_relaxation_time_1e18_per_ohm_m_s": {"900 K": 0.0045}, "undoped_carriers_of_each_sign_per_cm3": {"900 K": 9.3e+16}, "fermi_level_above_the_conduction_band_bottom_eV": {"300 K": [-0.11, -0.05, 0.02, 0.16], "600 K": [-0.28, -0.16, -0.03, 0.15], "900 K": [-0.47, -0.29, -0.11, 0.12]}, "conductivity_mass_in_electron_masses": {"300 K": [1.0, 1.0, 1.0, 1.1], "600 K": [1.0, 1.0, 1.0, 1.1], "900 K": [1.1, 1.1, 1.1, 1.1]}, "seebeck_mass_in_electron_masses": {"300 K": [2.1, 2.1, 2.0, 2.2], "600 K": [2.1, 2.1, 2.1, 2.2], "900 K": [2.2, 2.2, 2.2, 2.4]}, "highest_power_factor_over_relaxation_time_1e10_W_per_m_K2_s": {"300 K": 12, "600 K": 37, "900 K": 69}, "doping_at_that_power_factor_per_cm3": {"300 K": 3e+20, "600 K": 1e+21, "900 K": 1e+21}, "seebeck_coefficient_at_that_power_factor_microvolt_per_K": {"300 K": -128, "600 K": -120, "900 K": -166}, "gap_of_these_bands_eV": 1.41}, "ground_state": {"method": "r²SCAN", "program": "dft", "energy_above_hull_meV_per_atom": 0, "magnetic_order": "none"}, "notes_on_the_results": {"notes": ["The bands are r²SCAN's, corrected by a fit to HSE06's own levels at 78 k-points. Near the edges the fit misses a point that is left out of it by about 8 meV, on average.", "The bands have a gap of 1.41 eV, against a gap of 1.14 eV in r²SCAN with spin–orbit coupling.", "Within 0.3 eV of their bottom, the conduction bands have minima at X (3 valleys). Valleys with a barrier of under 15 meV between them count as one.", "The undoped crystal's own electrons and holes change the coefficient by 10 μV/K or more up to 10¹⁸ per cm³ at 900 K, and the second set's often at heavier doping and lower temperature too. Those values hang on the gap, and on giving electrons and holes the same relaxation time.", "The undoped values hang on the gap, and the coefficient above all on the assumption that electrons and holes have the same relaxation time. At 900 K they hold only for a perfect crystal, since a real one's defects can outnumber so few carriers. At 300 and 600 K the gap is too wide for the sums to give them.", "The highest power factor is sought among the dopings of 10¹⁷ to 10²¹ per cm³ that give the coefficient the carriers' own sign, and leave the Fermi level within 0.5 eV of the gap. At 600 and 900 K it is still rising at one of those limits.", "The remaining notes are on the crystal's structure and ground state.", "Learned potentials relaxed some other structures of this formula and put them higher, and DFT didn't calculate them, so one may still be lower."]}, "run_times": {"this_property": ["r²SCAN+SOC single point with band energies, 6 runs (3 atoms, 6×6×6 k-mesh): from 9 s (bands at 35 k-points) to 34 s (bands at 148 k-points) on 4 vCPUs, summing to 84 s.", "Gaussian-process model of a hybrid's correction to the bands, 4 runs: 3 to 6 s each on 4 vCPUs (Intel Xeon), summing to 16 s.", "HSE06+SOC single point with band energies, 3 runs (3 atoms, 5×5×5 k-mesh, light settings): from 26 s to 34 s (both of those: bands at 20 k-points) on 16 vCPUs (AMD EPYC), summing to 87 s.", "BoltzTraP2, band interpolation and Boltzmann transport (3 atoms, 10 bands, 217 irreducible k-points): 24 s on 4 vCPUs (Intel Xeon).", "BoltzTraP2, band interpolation and search for valleys (3 atoms, 10 bands, 217 irreducible k-points): 12 s on 4 vCPUs (Intel Xeon).", "Together these used 32 vCPU-minutes."]}}